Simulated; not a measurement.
{"formula": "LaFe2Si", "space_group": "R-3m", "property": "plasma frequency and Fermi velocity", "method": {"name": "r²SCAN", "program": "The DFT code and BoltzTraP2 26.3.1", "known_error": "In our tests on 28 metals, its plasma frequencies missed the measured ones by 13% in the median and were mostly too high, most of all in the magnets Fe and FeSn, at 1.7 and 2.6 times the measured."}, "notes": ["BoltzTraP2 interpolated the bands from 438 irreducible k-points. The sums over the Fermi surface are at 300 K, without spin–orbit coupling. The plasma frequency is Drude's, unscreened. All electrons are taken to have one mean free path λ, which isn't calculated. Correlations that make electrons heavier are left out.", "These are the figures of the magnetic order that is given, and can change much with that order.", "The remaining notes are on the crystal's structure and ground state.", "r²SCAN puts the magnetic metals Cr, Fe and Co too low in energy beside many of their compounds, so one that has been made can seem unstable, most of all where that element is among its competing phases.", "r²SCAN can give a metal moments that are too large, or that the real one lacks, and can choose the wrong order."], "structure": {"cell": {"a": 4.093, "c": 15.619}, "sites": [["La", "3a", 0, 0, 0], ["Fe", "6c", 0, 0, 0.1847], ["Si", "3b", 0, 0, 0.5]], "relaxed_in": "r²SCAN", "starting_structure": "a calculated one from the Alexandria database"}, "values": {"plasma_frequency_eV": 3.59, "rms_fermi_velocity_1e5_m_per_s": 4.69, "resistivity_times_mean_free_path_1e-16_ohm_m2": 20.4, "lowest_plasma_frequency_eV": 1.15, "highest_plasma_frequency_eV": 4.32, "resistivity_times_mean_free_path_along_best_axis_1e-16_ohm_m2": 14.5, "resistivity_times_mean_free_path_along_worst_axis_1e-16_ohm_m2": 110}, "ground_state": {"method": "r²SCAN", "program": "dft", "energy_above_hull_meV_per_atom": 155, "magnetic_order": "antiferromagnetic"}, "notes_on_the_results": {"notes": ["The plasma frequency is 4.32 eV in the ab plane and 1.15 along c, with a root mean square of 3.59. On their own k-mesh, these sums have 0.42 states per eV and atom at the Fermi level.", "The resistivity times λ is 14.5 × 10⁻¹⁶ Ω m² in the ab plane and 110 along c, with a harmonic mean of 20.4."]}, "run_times": {"this_property": ["r²SCAN single point with band energies, 5 runs (8 atoms, 2,000 k-points, spin-polarised): from 33 s (bands at 66 k-points) to 68 s (bands at 320 k-points) on 16 vCPUs (Intel Xeon), summing to 4.2 min.", "BoltzTraP2, band interpolation and Boltzmann transport, 3 runs (8 atoms, 12 bands): from 5 s (66 irreducible k-points) to 9 s (438 irreducible k-points) on 4 vCPUs (AMD EPYC), summing to 22 s.", "Together these used 69 vCPU-minutes."]}}